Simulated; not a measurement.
{"formula": "Cs2MnBr4", "space_group": "Pnma", "property": "band gap", "method": {"name": "HSE06, without phonons or spin–orbit coupling", "program": "dft", "known_error": "We have no test on such salts of divalent manganese, and in our tests on ten ionic halides without moments, to which it gave 4 to 6 eV, HSE06 was 1.1 to 2.6 eV narrower than the measured band gap."}, "notes": ["Excitations within a partly filled d shell can absorb light far below this gap.", "The remaining notes are on the crystal's structure and ground state.", "A real form can lie above another if it is made at high pressure or temperature. DFT can also misrank two forms, as r²SCAN puts rutile above anatase, and hcp Co above bcc.", "r²SCAN+U+rVV10 can choose the wrong magnetic order, or give one to a crystal that really has none."], "caution": "The crystal's structure or ground state is in some doubt; see the notes after the results.", "values": {"band_gap_eV": 4.77, "gap_type": "direct", "valence_top_at": "Γ", "conduction_bottom_at": "Γ", "least_direct_gap_eV": 4.77, "sizes_of_the_largest_moments_within_atomic_spheres_μB": {"Mn": 4.39}}, "structure": {"cell": {"a": 10.223, "b": 7.71, "c": 13.523}, "sites": [["Cs", "4c", 0.0232, 0.25, 0.1684], ["Cs", "4c", 0.3709, 0.25, 0.9056], ["Mn", "4c", 0.2704, 0.25, 0.5775], ["Br", "4c", 0.0129, 0.25, 0.8984], ["Br", "4c", 0.1838, 0.25, 0.4045], ["Br", "8d", 0.1706, 0.5101, 0.6556]], "relaxed_in": "r²SCAN+U+rVV10 (U = 1.7 eV on Mn)", "starting_structure": "a measured one from the Crystallography Open Database"}, "ground_state": {"method": "r²SCAN+U+rVV10", "program": "dft", "energy_above_hull_meV_per_atom": 23, "band_gap_eV": 4.14, "magnetic_order": "antiferromagnetic"}, "notes_on_the_results": {"notes": ["The remaining notes are on the crystal's structure and ground state.", "Another structure of this formula, one built by analogy in space group I4/mmm, lies 12 meV per atom below the crystal."]}, "run_times": {"this_property": ["HSE06 single point with band energies (28 atoms, 4 k-points, bands at 6 k-points, spin-polarised): 82 s on 32 vCPUs (AMD EPYC)."]}}